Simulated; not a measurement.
{"formula": "KAg2AsSe3S", "space_group": "Cm", "property": "effective masses", "method": {"name": "r²SCAN+rVV10 without spin–orbit coupling or phonons, as the bare bands' conductivity masses, averaged over each edge's carriers at 300 K", "program": "The DFT code and BoltzTraP2 26.3.1"}, "notes": ["A carrier's mass is the harmonic mean over directions.", "The distance to the next band is the least at one k-point, among the states within 0.1 eV of the edge.", "Coordinates of k are in the reciprocal axes of the conventional cell.", "The remaining notes are on the crystal's structure and ground state.", "r²SCAN+rVV10 puts Cu's and Ag's filled d levels too high, so such a compound's gap is typically 0.6 to 1.1 eV too narrow, and can close."], "caution": "Some of these results are doubtful; see the notes after them.", "structure": {"cell": {"a": 8.626, "b": 9.684, "c": 6.566, "beta": 132.13}, "sites": [["K", "2a", 0, 0, 0], ["Ag", "4b", -0.009, 0.2602, 0.422], ["As", "2a", 0.5011, 0, -0.0263], ["Se", "2a", 0.1377, 0, 0.6117], ["Se", "4b", 0.1293, 0.3004, -0.0693], ["S", "2a", 0.5816, 0, 0.3682]], "relaxed_in": "r²SCAN+rVV10", "starting_structure": "a calculated one from the Open Quantum Materials Database"}, "values": {"electron_mass_mₑ": 0.21, "electron_masses_by_direction_mₑ": {"along b": 0.18, "at 4° from the normal to the ab plane": 0.22, "at 4° from a": 0.26}, "electron_density_of_states_mass_mₑ": 0.21, "effective_density_of_conduction_states_at_300_K_per_cm3": 2.3e+18, "conduction_bottom_at": "Γ", "distance_to_the_next_conduction_band_eV": 2.0, "hole_mass_mₑ": 0.63, "hole_masses_by_direction_mₑ": {"along b": 0.55, "at 14° from the normal to the ab plane": 0.57, "at 14° from a": 0.85}, "hole_density_of_states_mass_mₑ": 0.69, "effective_density_of_valence_states_at_300_K_per_cm3": 1.4e+19, "valence_top_at": "zone-boundary point k = (1, 0, −0.5)", "distance_to_the_next_valence_band_eV": 0.7}, "ground_state": {"method": "r²SCAN+rVV10", "program": "dft", "energy_above_hull_meV_per_atom": 20, "magnetic_order": "none"}, "notes_on_the_results": {"notes": ["The gap of these bands, 0.65 eV, is well under HSE06's with spin–orbit coupling, 1.26, so a light band's mass is probably too light.", "The remaining notes are on the crystal's structure and ground state.", "The crystal's relaxation moved far from the starting structure."], "on_the_method": {"known_error": "These bands' gap is far from HSE06's, which our tests don't cover, and a light band's mass can then be off by a factor of two or more."}}, "run_times": {"this_property": ["r²SCAN+rVV10 single point with band energies, 5 runs (8 atoms, 5×5×5 k-mesh): from 17 s (bands at 88 k-points) to 30 s (bands at 290 k-points) on 16 vCPUs (Intel Xeon), summing to 1.8 min.", "BoltzTraP2, band interpolation and Boltzmann transport (8 atoms, 2 bands, 602 irreducible k-points): 5 s on 4 vCPUs (AMD EPYC).", "Together these used 29 vCPU-minutes."]}}